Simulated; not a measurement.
{"formula": "FeTiMoO6", "space_group": "P4_2nm", "property": "refractive index and optical absorption", "method": {"name": "r²SCAN+U by independent particles, moved to HSE06's gap, without excitons, local fields, phonons or spin–orbit coupling", "program": "dft", "known_error": "We have no test on magnets, and in our tests on 54 other crystals with direct gaps over 1.2 eV, it missed the refractive index measured below the gap by 3% on average."}, "notes": ["In a magnet one shift for all transitions is crude, and those within an ion's own shell, which colour many such crystals, are missing.", "The onsets share the error of HSE06's gap. In our tests on 44 magnetic insulators of 3d metals, HSE06 missed the measured gap, mostly an edge of absorption, by 0.7 eV on average, and was usually too wide.", "The remaining notes are on the crystal's structure and ground state.", "In our tests on oxides, the gap in r²SCAN with a U missed measured ones by 0.5 eV on average, and was about as often too wide as too narrow.", "r²SCAN+U can choose the wrong magnetic order, or give one to a crystal that really has none."], "caution": "Some of these results are doubtful; see the notes after them.", "structure": {"cell": {"a": 4.687, "c": 8.9}, "sites": [["Fe", "2a", 0, 0, 0], ["Ti", "2a", 0, 0, 0.3346], ["Mo", "2a", 0, 0, 0.6735], ["O", "4c", 0.1877, 0.1877, 0.5037], ["O", "4c", 0.2077, 0.2077, 0.8184], ["O", "4c", 0.211, 0.211, 0.1786]], "relaxed_in": "r²SCAN+U (U = 2.5 eV on Fe, 1.4 eV on Ti and 2.7 eV on Mo)", "starting_structure": "a calculated one from the Alexandria database"}, "values": {"refractive_index_at_long_wavelengths": 2.82, "electronic_permittivity": 7.97, "refractive_index_at_589_nm": 3.02, "refractive_index_at_589_nm_by_polarisation": {"across c": 3.25, "along c": 2.47}, "birefringence_at_long_wavelengths": 0.216, "birefringence_at_589_nm": 0.798, "abbe_number": null, "onset_of_direct_absorption_at_1_per_μm_eV": 1.28, "onset_above_band_gap_eV": 0.13, "onset_of_direct_absorption_at_10_per_μm_eV": 1.61, "direct_absorption_at_589_nm_per_μm": 2.8, "efficiency_of_an_ideal_solar_cell_0.5_μm_thick_by_direct_absorption_percent": 28.8}, "ground_state": {"method": "r²SCAN+U", "program": "dft", "energy_above_hull_meV_per_atom": 63, "magnetic_order": "antiferromagnetic"}, "notes_on_the_results": {"notes": ["Every transition is moved up by 0.31 eV, which makes the least direct gap 1.20 eV, as in HSE06. The band gap in HSE06 is 1.15 eV, and without phonons nothing is absorbed between the two.", "The transition across r²SCAN+U's least direct gap is weak: its Kane energy 2|p|²/m is 0.01 eV, as a mean over polarisations (0.02 across c and 0.00 along c). The first transition at that point whose mean Kane energy is 1 eV or more lies 2.82 eV higher.", "The polarisations' onsets lie close together: their spread, from where one reaches 1 per μm to where all do, is 0.05 eV.", "Up to 8 eV, the mean ε₂, smoothed by 0.1 eV, has peaks of 3.5 at 1.6 eV, 5.2 at 2.8 eV and 9.8 at 4.1 eV.", "Light of 589 nm lies above the direct gap, so the index there is the real part of a complex one, which we haven't tested and which can change fast with the wavelength. The mean index rises by 0.4232 from 656 to 486 nm, for an Abbe number of 4.8, which doesn't count, since the crystal absorbs at or near those wavelengths.", "Sunlight (AM1.5G) offers 42.5 mA/cm² above the band gap of 1.15 eV, of which a film 500 nm thick on a mirror, with no reflection at its front, absorbs 36.7 by direct transitions. With only the radiative loss of a perfect absorber with that gap, a film's efficiency would be 28.8%.", "The order of its spins splits polarisations that the given structure makes alike, so the spread of the onsets is unsure, and the birefringence may owe something to that order."]}, "run_times": {"this_property": ["HSE06 single point with band energies, 2 runs (36 atoms, 45 k-points, bands at 10 k-points, spin-polarised): 3.0 to 3.1 min each on 32 vCPUs (Intel Xeon).", "PBEsol+U single point, 2 runs (36 atoms, 12 k-points, spin-polarised): 15 to 17 s each on 4 vCPUs (AMD EPYC).", "PBEsol+U search for the lowest filling of the orbitals (36 atoms, 12 k-points, spin-polarised, light settings): 2.1 min on 4 vCPUs (AMD EPYC).", "r²SCAN+U single point with independent-particle optics (36 atoms, 96 k-points, 308 bands, k·p interpolation between the k-points, spin-polarised): 2.6 min on 16 vCPUs (AMD EPYC).", "r²SCAN+U single point with independent-particle optics (36 atoms, 96 k-points, 1 k-point for the optics, 104 empty bands, spin-polarised): 84 s on 16 vCPUs (AMD EPYC).", "Together these used 4.5 vCPU-hours."]}}